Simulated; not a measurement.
{"formula": "LaBiO2Br2", "space_group": "P4mm", "property": "band gap", "method": {"name": "HSE06, without phonons or spin–orbit coupling, but for the values that name the coupling", "program": "dft", "known_error": "In our tests on 56 compounds of Tl, Pb or Bi, HSE06 without spin–orbit coupling missed the measured gap by 0.5 eV on average, and was usually too wide."}, "notes": ["The change that spin–orbit coupling makes to the gap is from HSE06 made self-consistent with it.", "In our tests on 16 gaps under 4 eV, HSE06 with the coupling was 0.2 eV narrower than measured on average, and it can be 1 eV narrower in an ionic crystal."], "caution": "The crystal's structure or ground state is in some doubt; see the notes after the results.", "structure": {"cell": {"a": 4.038, "c": 7.691}, "sites": [["La", "1a", 0, 0, 0], ["Bi", "1b", 0.5, 0.5, 0.3176], ["O", "2c", 0.5, 0, 0.168], ["Br", "1a", 0, 0, 0.5275], ["Br", "1b", 0.5, 0.5, 0.8157]], "relaxed_in": "r²SCAN+rVV10", "starting_structure": "a calculated one from the Open Quantum Materials Database"}, "values": {"band_gap_eV": 3.01, "gap_type": "indirect", "valence_top_at": "R", "conduction_bottom_at": "Z", "least_direct_gap_eV": 3.41, "least_direct_gap_at": "Z", "band_gap_with_spin_orbit_eV": 2.6, "least_direct_gap_with_spin_orbit_eV": 2.94}, "ground_state": {"method": "r²SCAN+rVV10", "program": "dft", "energy_above_hull_meV_per_atom": 25, "band_gap_eV": 2.49, "band_gap_with_spin_orbit_eV": 2.1, "magnetic_order": "none"}, "notes_on_the_results": {"notes": ["The remaining notes are on the crystal's structure and ground state.", "The crystal's strongest bonds, judged by their lengths, formed layers before its relaxation, and now form a three-dimensional network.", "The crystal lies 25 meV per atom above another structure of this formula, one from our own calculations in space group P2_1/m."]}, "run_times": {"this_property": ["HSE06 single point (6 atoms, 64 k-points): 7 s on 16 vCPUs (Intel Xeon).", "HSE06 single point with band energies (6 atoms, 32 k-points, bands at 2 k-points): 11 s on 16 vCPUs (Intel Xeon).", "HSE06+SOC single point with band energies (6 atoms, 32 k-points, bands at 2 k-points): 49 s on 16 vCPUs (Intel Xeon).", "Together these used 18 vCPU-minutes."]}}